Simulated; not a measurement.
{"formula": "Pb2As3O6Cl", "space_group": "Pnma", "property": "electric field gradients and quadrupole couplings", "method": {"name": "r²SCAN+rVV10", "program": "dft", "known_error": "In our tests on 74 crystals, 83 quadrupole couplings of various elements lay typically 10% from the measured ones, and within 25% four times in five, though small ones can be far off."}, "notes": ["The gradients are for atoms at rest. Vzz is the tensor's principal value of largest size. A coupling is the size of eQVzz/h, for the isotope's tabulated quadrupole moment Q (Stone, IAEA, INDC(NDS)-0833, 2021). A site's number counts its element's sites in the structure's order.", "Spin–orbit coupling is left out, which can move the gradients at and beside Pb. In our tests it moved some heavy elements' by next to nothing, and Bi's in Bi₂Se₃ by over half.", "We haven't compared a gradient at Pb1 and Pb2 with measurement, so the known error doesn't cover it.", "The remaining notes are on the crystal's structure and ground state.", "The gap in r²SCAN+rVV10 is typically 20 to 30% too narrow, by our tests.", "With spin–orbit coupling a gap in r²SCAN+rVV10 is usually too narrow, so it needn't be nearer the real one than the gap without."], "caution": "Some of these results are doubtful; see the notes after them.", "values": {"sites": {"Pb1": {"Vzz_1e21_V_per_m2": -9.67, "asymmetry": 0.83}, "Pb2": {"Vzz_1e21_V_per_m2": -34.6, "asymmetry": 0.23}, "As1": {"Vzz_1e21_V_per_m2": -29.4, "asymmetry": 0.39, "isotope": "75As", "quadrupole_coupling_size_MHz": 221, "highest_NQR_line_MHz": 114}, "As2": {"Vzz_1e21_V_per_m2": -27.2, "asymmetry": 0.04, "isotope": "75As", "quadrupole_coupling_size_MHz": 204, "highest_NQR_line_MHz": 102}, "As3": {"Vzz_1e21_V_per_m2": -28.4, "asymmetry": 0.24, "isotope": "75As", "quadrupole_coupling_size_MHz": 214, "highest_NQR_line_MHz": 108}, "O1": {"Vzz_1e21_V_per_m2": 10.9, "asymmetry": 0.59, "isotope": "17O", "quadrupole_coupling_size_MHz": 6.75, "highest_NQR_line_MHz": 1.91}, "O2": {"Vzz_1e21_V_per_m2": 8.25, "asymmetry": 0.32, "isotope": "17O", "quadrupole_coupling_size_MHz": 5.11, "highest_NQR_line_MHz": 1.5}, "O3": {"Vzz_1e21_V_per_m2": 8.09, "asymmetry": 0.51, "isotope": "17O", "quadrupole_coupling_size_MHz": 5.01, "highest_NQR_line_MHz": 1.44}, "O4": {"Vzz_1e21_V_per_m2": 10.0, "asymmetry": 0.8, "isotope": "17O", "quadrupole_coupling_size_MHz": 6.2, "highest_NQR_line_MHz": 1.69}, "Cl": {"Vzz_1e21_V_per_m2": -1.72, "asymmetry": 0.8, "Vzz_axis": "along c (towards a neighbouring As)", "isotope": "35Cl", "quadrupole_coupling_size_MHz": 3.4, "highest_NQR_line_MHz": 1.87}}}, "structure": {"cell": {"a": 19.363, "b": 5.364, "c": 8.104}, "sites": [["Pb", "4c", 0.0583, 0.25, 0.1083], ["Pb", "4c", 0.358, 0.25, 0.3295], ["As", "4c", 0.0425, 0.25, 0.6769], ["As", "4c", 0.1794, 0.25, 0.4573], ["As", "4c", 0.3317, 0.25, 0.7527], ["O", "4c", 0.138, 0.25, 0.6526], ["O", "4c", 0.3952, 0.25, 0.6], ["O", "8d", 0.0448, 0.0081, 0.8233], ["O", "8d", 0.127, 0.0018, 0.3724], ["Cl", "4c", 0.2147, 0.25, 0.0431]], "relaxed_in": "r²SCAN+rVV10", "starting_structure": "a measured one from the Crystallography Open Database"}, "ground_state": {"method": "r²SCAN+rVV10", "program": "dft", "energy_above_hull_meV_per_atom": 0, "magnetic_order": "none"}, "notes_on_the_results": {"notes": ["By Löwdin's projections, Cl's p orbital along the axis of Vzz holds 1.88 electrons, and the two across it 1.85 each on average. These counts move charge from anions to cations, so they compare only between sites with like neighbours, and to about 0.03 electron. In our tests an imbalance of under 0.2 electron followed the gradient poorly.", "Where the asymmetry is near 1, Vzz's sign and axis say little.", "The remaining notes are on the crystal's structure and ground state.", "The ground state's band edges weren't searched for again with spin–orbit coupling, so its gap with that may be too wide."]}, "run_times": {"this_property": ["r²SCAN+rVV10 single point with electric field gradients (48 atoms, 48 k-points): 30 s on 16 vCPUs (AMD EPYC).", "r²SCAN+rVV10 single point (48 atoms, 48 k-points): 48 s on 16 vCPUs (AMD EPYC).", "Together these used 21 vCPU-minutes."]}}